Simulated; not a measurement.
{"formula": "Ge11Si18As3", "space_group": "P1", "property": "relaxed structure and formation energy", "method": {"name": "r²SCAN", "program": "dft", "known_error": "On alloys and other crystals with few anions or none in our tests, it missed measured formation enthalpies by 0.05 eV per atom and volumes by 1.5% on average. Its competing phases and elements may have used any of our builds. Put on one zero, their energies agreed within 0.13 meV per atom in nine of ten, but about one magnetic run in fifty ended in another state."}, "notes": ["A learned potential took the relaxation's first steps, and DFT finished it. No distortion of lower symmetry was looked for, except any that an order of spins or orbitals brings, so the crystal may be unstable against one.", "The hull is built from a list of measured and predicted phases of these elements, in the same method. Most of those were relaxed by a learned potential and then loosely by DFT, which in a few left the potential's cell as it was.", "The states at the Fermi level are averaged over about 0.1 eV.", "A label such as Ge1 counts that element's sites, in the structure's order.", "Our list of phases has no other structure of this formula, so none was compared."], "structure": {"cell": {"a": 6.782, "b": 10.354, "c": 10.507, "alpha": 99.62, "beta": 103.78, "gamma": 101.62}, "sites": [["Ge", "1a", 0, 0, 0], ["Ge", "1a", -0.0027, 0.2534, 0.749], ["Ge", "1a", -0.0005, 0.6239, 0.8757], ["Ge", "1a", 0.3708, 0.5566, 0.5585], ["Ge", "1a", 0.3818, 0.0739, 0.054], ["Ge", "1a", 0.3807, 0.3176, 0.8161], ["Ge", "1a", 0.5011, 0.7502, 0.7556], ["Ge", "1a", 0.8527, 0.0557, 0.5627], ["Ge", "1a", 0.8748, 0.1917, 0.9375], ["Ge", "1a", 0.8898, 0.9359, 0.1939], ["Ge", "1a", 0.9008, 0.3194, 0.308], ["Si", "1a", -0.0077, 0.8709, 0.6268], ["Si", "1a", -0.0013, 0.7425, 0.2554], ["Si", "1a", 0.0201, 0.3816, 0.1241], ["Si", "1a", 0.3626, 0.9316, 0.6905], ["Si", "1a", 0.3663, 0.8069, 0.321], ["Si", "1a", 0.3787, 0.6856, 0.9374], ["Si", "1a", 0.3894, 0.4486, 0.1783], ["Si", "1a", 0.4776, 0.9869, 0.5115], ["Si", "1a", 0.4998, 0.1243, 0.8683], ["Si", "1a", 0.4957, 0.3704, 0.6292], ["Si", "1a", 0.5018, 0.6239, 0.3748], ["Si", "1a", 0.5131, 0.5087, 0.0036], ["Si", "1a", 0.8671, 0.436, 0.6803], ["Si", "1a", 0.8731, 0.6863, 0.4384], ["Si", "1a", 0.8766, 0.8118, 0.8106], ["Si", "1a", 0.8821, 0.5627, 0.0646], ["Si", "1a", 0.9824, 0.1221, 0.3848], ["Si", "1a", 0.9942, 0.5018, 0.5018], ["As", "1a", 0.3499, 0.1709, 0.4544], ["As", "1a", 0.4969, 0.8759, 0.1325], ["As", "1a", 0.5182, 0.2666, 0.2459]], "relaxed_in": "r²SCAN", "before_relaxation": {"source": "a calculated one from the Open Quantum Materials Database", "space_group": "P1", "cell": {"a": 6.816, "b": 10.433, "c": 10.596, "alpha": 99.23, "beta": 103.51, "gamma": 101.97}, "sites": [["Ge", "1a", 0, 0, 0], ["Ge", "1a", 0.0013, 0.257, 0.7523], ["Ge", "1a", 0.0021, 0.6266, 0.8805], ["Ge", "1a", 0.3745, 0.5609, 0.5617], ["Ge", "1a", 0.3833, 0.0713, 0.0526], ["Ge", "1a", 0.3858, 0.3208, 0.822], ["Ge", "1a", 0.5047, 0.754, 0.7576], ["Ge", "1a", 0.8647, 0.0589, 0.5657], ["Ge", "1a", 0.8776, 0.195, 0.9417], ["Ge", "1a", 0.8957, 0.9381, 0.1977], ["Ge", "1a", 0.8988, 0.3222, 0.3135], ["Si", "1a", 0, 0.8729, 0.6287], ["Si", "1a", 0.0036, 0.7443, 0.2592], ["Si", "1a", 0.0173, 0.3848, 0.1287], ["Si", "1a", 0.3695, 0.9357, 0.69], ["Si", "1a", 0.3718, 0.8098, 0.3237], ["Si", "1a", 0.3818, 0.6856, 0.9391], ["Si", "1a", 0.3867, 0.4522, 0.1834], ["Si", "1a", 0.4875, 0.9901, 0.5117], ["Si", "1a", 0.5025, 0.1253, 0.8682], ["Si", "1a", 0.503, 0.3777, 0.6369], ["Si", "1a", 0.5064, 0.6273, 0.3777], ["Si", "1a", 0.5137, 0.5104, 0.009], ["Si", "1a", 0.8724, 0.4408, 0.6854], ["Si", "1a", 0.8775, 0.6889, 0.4418], ["Si", "1a", 0.8808, 0.8136, 0.8113], ["Si", "1a", 0.8821, 0.5657, 0.0696], ["Si", "1a", 0.9923, 0.1264, 0.3868], ["Si", "1a", 0.9971, 0.5053, 0.5062], ["As", "1a", 0.365, 0.1797, 0.4598], ["As", "1a", 0.5002, 0.8748, 0.1336], ["As", "1a", 0.5099, 0.2641, 0.2468]]}}, "values": {"formation_energy_eV_per_atom": 0.063, "energy_above_hull_meV_per_atom": 87, "cohesive_energy_eV_per_atom": 4.17, "band_gap_eV": 0.0, "states_at_fermi_level_per_eV_per_atom": 0.22, "unenhanced_sommerfeld_coefficient_mJ_per_K2_per_mol_of_atoms": 0.51, "density_g_per_cm3": 3.71, "volume_Å3_per_atom": 21.36, "magnetic_order": "none", "dimensions_of_bonding": 3, "is_polar": true, "nearest_neighbours_Å": {"Si–Si": 2.31, "Si–As": 2.35, "Ge–Si": 2.37}, "neighbours": {"Ge1 and Ge2": "1 Si at 2.39 Å and 3 Ge at 2.43 to 2.47 Å", "Ge3": "4 Si at 2.40 to 2.44 Å [tetrahedron]", "Ge4 and Ge8": "3 Si at 2.39 to 2.45 Å and 1 Ge at 2.43 to 2.47 Å", "Ge5": "1 Si at 2.37 Å, 2 As at 2.43 and 2.53 Å and 1 Ge at 2.44 Å", "Ge6 and Ge7": "3 Si at 2.38 to 2.40 Å and 1 Ge at 2.44 to 2.47 Å", "Ge9": "2 Si at 2.39 Å and 2 Ge at 2.44 and 2.45 Å", "Ge10": "2 Si at 2.40 Å, 1 Ge at 2.47 Å and 1 As at 2.51 Å [1 more As at 3.71 Å]", "Ge11": "3 Si (1 at 2.39, 1 at 2.40 and 1 at 2.43 Å) and 1 As at 2.44 Å [GeSi₃As tetrahedron, angles 102 to 119°]", "Si1, Si2, Si11 and Si16": "3 Si at 2.34 to 2.39 Å and 1 Ge at 2.40 to 2.45 Å", "Si3, Si13 and Si18": "2 Si at 2.36 to 2.38 Å and 2 Ge at 2.39 to 2.43 Å", "Si4 and Si12": "3 Si at 2.31 to 2.36 Å and 1 Ge at 2.39 to 2.40 Å", "Si5 and Si7": "3 Si at 2.32 to 2.36 Å and 1 As at 2.37 to 2.50 Å", "Si6 and Si10": "1 Si at 2.34 to 2.37 Å, 2 Ge at 2.38 to 2.42 Å and 1 As at 2.38 to 2.44 Å", "Si8": "2 Si at 2.31 and 2.35 Å, 1 As at 2.35 Å and 1 Ge at 2.40 Å", "Si9 and Si15": "1 Si at 2.35 to 2.38 Å and 3 Ge at 2.37 to 2.40 Å", "Si14": "4 Si (2 at 2.36, 1 at 2.37 and 1 at 2.39 Å) [tetrahedron]", "Si17": "1 As at 2.35 Å and 3 Ge (1 at 2.39, 1 at 2.40 and 1 at 2.43 Å) [SiAsGe₃ tetrahedron, angles 103 to 119°]", "As1": "3 Si (2 at 2.35 and 1 at 2.38 Å) [AsSi₃ trigonal pyramid]", "As2": "2 Si at 2.44 and 2.50 Å and 2 Ge at 2.51 and 2.53 Å [AsSi₂Ge₂ tetrahedron, angles 106 to 116°]", "As3": "1 Si at 2.37 Å and 2 Ge at 2.43 and 2.44 Å [AsSiGe₂ trigonal pyramid]"}, "lowest_mixture_of_other_formulas": [{"formula": "Si", "share_of_atoms": 0.469}, {"formula": "Ge", "share_of_atoms": 0.344}, {"formula": "SiAs", "space_group": "Cmc2_1", "share_of_atoms": 0.188, "formation_energy_eV_per_atom": -0.124, "structure_is_by_analogy": true}], "energy_above_that_mixture_meV_per_atom": 87}, "notes_on_the_results": {"notes": ["The formation energy is relative to diamond Ge, diamond Si and black As (not its usual form).", "No moments survive from a start with parallel spins."]}, "run_times": {"relaxation_and_ground_state": ["The learned potential PET-MAD, first guess at the structure, which DFT may not use (32 atoms): 16 s on 4 vCPUs (Intel Xeon).", "r²SCAN single point, 4 runs (32 atoms): from 22 s (60 k-points, light settings) to 67 s (140 k-points) on 16 vCPUs (AMD EPYC), summing to 2.7 min.", "r²SCAN relaxation (32 atoms, 60 k-points, 6 steps): 65 s on 16 vCPUs (AMD EPYC).", "r²SCAN single point with band energies (32 atoms, 72 k-points, bands at 214 k-points): 2.0 min on 16 vCPUs (AMD EPYC).", "Together these used 95 vCPU-minutes."]}}